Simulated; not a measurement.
{"formula": "YNi2Zn4", "space_group": "P4_2/mnm", "property": "optical response and colour of a metal", "method": {"name": "r²SCAN", "program": "dft", "known_error": "In our tests on 21 metals, its reflectance near 633 nm missed the measured one by 4 percentage points in the median, but by 19 to 28 in copper, TiN and AuAl₂, and in an earlier test by 38 in VN."}, "notes": ["The spectrum is that of independent particles, without local fields or spin–orbit coupling. The free electrons' damping isn't calculated, but taken as 0.1 eV. The transitions between bands are smeared by 0.1 eV, and their lifetimes, which would smooth peaks and dips, are left out.", "A reflectance is a flat surface's at normal incidence, and the colour is that of its mirror reflection in daylight. They and ε are means over polarisations. The film is free-standing and has that mean ε, and the sunlight is AM1.5G. The sphere is far smaller than the wavelength, and a value for a range is a mean over photon energy. The dip is the lowest clear local minimum from 390 to 750 nm, and its place is only rough.", "The lowest plasmon is taken as the first energy at which ε₁ rises through zero with an ε₂ under 2, or under 5 if that zero is sharp. The strongest peak of energy loss can lie far higher. Over 8 eV ε₁ often grazes zero, so the plasmon can be many eV wide, and another zero could have counted. Its energy hasn't been tested against measurement."], "structure": {"cell": {"a": 7.201, "c": 4.031}, "sites": [["Y", "2a", 0, 0, 0], ["Ni", "4f", 0.2769, 0.2769, 0], ["Zn", "8i", 0.1533, 0.5935, 0]], "relaxed_in": "r²SCAN", "starting_structure": "a guess, made by putting other elements into a known structure and scaling its cell"}, "values": {"unscreened_plasma_energy_of_free_electrons_eV": 4.87, "least_unscreened_plasma_energy_over_polarisations_eV": 4.39, "polarisation_of_plasmon_and_onset": "along c", "lowest_plasmon_eV": 13.13, "interband_onset_eV": null, "reflectance_percent": {"450 nm": 56, "550 nm": 58, "633 nm": 62, "650 nm": 63}, "permittivity_at_633_nm": {"ε1": -7.7, "ε2": 19}, "dip_in_reflectance": {"wavelength_nm": 480, "reflectance_percent": 52}, "interband_ε2": {"0.5 eV": 74, "0.75 eV": 52, "1 eV": 41, "1.25 eV": 27, "1.5 eV": 24, "2 eV": 18, "3 eV": 14, "5 eV": 6.0}, "plasmonic_quality_−ε1/ε2_at_633_nm": 0.41, "colour_CIELAB": {"L*": 81, "a*": 4, "b*": 3, "C*": 5}, "sunlight_absorbed_by_an_opaque_piece_percent": 35, "daylight_through_a_10_nm_film_percent": 27, "width_of_hyperbolic_range_eV": 0.0, "absorption_of_a_small_sphere_in_water_um2_per_um3": {"400 to 700 nm": 16, "700 to 1350 nm": 4.6}, "mean_interband_ε2_from_800_to_2500_nm": 41}, "ground_state": {"method": "r²SCAN", "program": "dft", "energy_above_hull_meV_per_atom": 44, "magnetic_order": "none"}, "notes_on_the_results": {"notes": ["The free electrons' plasma energy is 4.87 eV (4.4 across c and 5.7 along c). The plasmon is given for light polarised along c, where the crystal conducts best. With the transitions between bands, the lowest plasmon lies at 13.13 eV, where that polarisation's ε₁ rises through zero and ε₂, with the free electrons' part, is 0.90.", "For light polarised along c, the ε₂ of the transitions between bands is already over 1 at 0.3 eV, the lowest energy that is looked at, so no onset is given. A clear window, in which it stays under 1 just above the plasmon, is looked for only where the plasmon lies under 5 eV.", "At 633 nm, depending on the polarisation, it reflects 60% across c and 66% along c, a contrast of 7 points by the unrounded values.", "The absorption of a small sphere of it in water has no strong, clear peak between 0.5 and 5 eV, but rises to 85 μm² per μm³ by 5 eV. The sphere's plasmon needs ε₁ near −3.5 and a small ε₂.", "From 2.52 eV to 2.61 eV, ε₁ is negative for one polarisation and positive for another. But to count as hyperbolic it has to be larger in size than ε₂ in both, and no such range is 0.05 eV wide. Within that stretch it comes nearest at 2.56 eV, where ε is 0.29 + 17i across c and −5.1 + 11i along c."]}, "run_times": {"this_property": ["r²SCAN single point with independent-particle optics (14 atoms, 300 k-points, 150-point k-mesh for the optics, 192 bands, k·p interpolation between the k-points): 2.9 min on 4 vCPUs (Intel Xeon)."]}}